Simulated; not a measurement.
{"formula": "AgMnAs2O7", "space_group": "C2", "property": "electric field gradients and quadrupole couplings", "method": {"name": "r²SCAN+U (U = 1.7 eV on Mn)", "program": "dft", "known_error": "In our tests on 74 crystals, none a known magnet or with a U, 83 quadrupole couplings lay typically 10% from the measured ones, but small ones can be far off, and in four salts with nearly degenerate d orbitals Fe's Mössbauer splittings were mostly 1.6 to 3 times too large."}, "notes": ["The gradients are for atoms at rest. Vzz is the tensor's principal value of largest size. A coupling is the size of eQVzz/h, for the isotope's tabulated quadrupole moment Q (Stone, IAEA, INDC(NDS)-0833, 2021). A site's number counts its element's sites in the structure's order.", "The gradients are those of the magnetic state, whose order, uneven filling of the orbitals or slight distortion can give a site a gradient or an asymmetry that the structure's symmetry forbids. Where it makes a site's atoms differ, the largest is given. An NQR line leaves out the hyperfine field of that order, which would split it.", "The remaining notes are on the crystal's structure and ground state.", "In our tests on oxides, the gap in r²SCAN with a U missed measured ones by 0.5 eV on average, and was about as often too wide as too narrow.", "r²SCAN+U can choose the wrong magnetic order, or give one to a crystal that really has none."], "caution": "The crystal's structure or ground state is in some doubt; see the notes after the results.", "structure": {"cell": {"a": 6.847, "b": 8.619, "c": 4.747, "beta": 98.81}, "sites": [["Ag", "2a", 0, 0, 0], ["Mn", "2a", 0, 0.3879, 0], ["As", "4c", 0.2195, 0.7268, 0.4156], ["O", "2b", 0, 0.8094, 0.5], ["O", "4c", 0.1262, 0.2165, 0.2759], ["O", "4c", 0.1741, 0.5605, 0.2444], ["O", "4c", 0.2203, 0.3755, 0.7938]], "relaxed_in": "r²SCAN+U (U = 1.7 eV on Mn)", "starting_structure": "a calculated one from the Open Quantum Materials Database"}, "values": {"sites": {"Ag": {"Vzz_1e21_V_per_m2": -6.88, "asymmetry": 0.8}, "Mn": {"Vzz_1e21_V_per_m2": 4.06, "asymmetry": 0.02, "isotope": "55Mn", "quadrupole_coupling_size_MHz": 32.4, "highest_NQR_line_MHz": 9.73}, "As": {"Vzz_1e21_V_per_m2": 12.0, "asymmetry": 0.72, "Vzz_axis": "towards a neighbouring O", "isotope": "75As", "quadrupole_coupling_size_MHz": 90.0, "highest_NQR_line_MHz": 48.8}, "O1": {"Vzz_1e21_V_per_m2": 14.6, "asymmetry": 0.55, "isotope": "17O", "quadrupole_coupling_size_MHz": 9.06, "highest_NQR_line_MHz": 2.58}, "O2": {"Vzz_1e21_V_per_m2": 14.4, "asymmetry": 0.38, "isotope": "17O", "quadrupole_coupling_size_MHz": 8.91, "highest_NQR_line_MHz": 2.6}, "O3": {"Vzz_1e21_V_per_m2": 15.3, "asymmetry": 0.23, "isotope": "17O", "quadrupole_coupling_size_MHz": 9.46, "highest_NQR_line_MHz": 2.81}, "O4": {"Vzz_1e21_V_per_m2": 12.7, "asymmetry": 0.77, "isotope": "17O", "quadrupole_coupling_size_MHz": 7.88, "highest_NQR_line_MHz": 2.17}}}, "ground_state": {"method": "r²SCAN+U", "program": "dft", "energy_above_hull_meV_per_atom": 24, "magnetic_order": "antiferromagnetic", "kind_of_order_is_decided_in_this_method": false}, "notes_on_the_results": {"notes": ["By Löwdin's projections, As's p orbital along the axis of Vzz holds 0.66 electrons, and the two across it 0.66 each on average. These counts move charge from anions to cations, so they compare only between sites with like neighbours, and to about 0.03 electron. In our tests an imbalance of under 0.2 electron followed the gradient poorly.", "The remaining notes are on the crystal's structure and ground state.", "The magnetic order is undecided, since the lowest states are too close to rank with confidence.", "The gap depends on the order: in r²SCAN+U and on the same k-points, another state, with a net moment of 4.0 μB per formula unit, has a gap that is 0.20 eV narrower.", "The electrons with a U may settle in several states, and this is the lowest that a search found in this cell."]}, "run_times": {"this_property": ["r²SCAN+U single point with electric field gradients (22 atoms, 144 k-points, spin-polarised): 34 s on 16 vCPUs (AMD EPYC).", "r²SCAN+U single point (22 atoms, 144 k-points, spin-polarised): 47 s on 16 vCPUs (AMD EPYC).", "Together these used 22 vCPU-minutes."]}}